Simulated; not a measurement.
{"formula": "Zr5Ga", "space_group": "Cmmm", "property": "Bader charges", "method": {"name": "r²SCAN, with Bader's analysis of the density", "program": "our DFT code", "known_error": "In our tests on over 100 crystals, our DFT code's and VASP's mean charges of an element differed by 0.01 e in the median, and by about 0.3 e at most, in perchlorates, where our DFT code's match a calculation with all the electrons."}, "notes": ["A Bader charge is not an oxidation state: in a salt it's usually smaller, and in an alloy it also counts how the atoms share the space.", "Our own script averages the atoms' charges, and gives any maximum of the density on a bond between two like atoms of a non-metal or metalloid to those atoms.", "Electrons between the atoms, as in an electride, count as an atom's unless the density has a maximum there."], "structure": {"cell": {"a": 4.389, "b": 13.462, "c": 4.371}, "sites": [["Zr", "2a", 0, 0, 0], ["Zr", "4i", 0, 0.3379, 0], ["Zr", "4j", 0, 0.1613, 0.5], ["Ga", "2c", 0.5, 0, 0.5]], "relaxed_in": "r²SCAN", "starting_structure": "a calculated one from the Alexandria database"}, "values": {"mean_charges_e": {"Zr": 0.31, "Ga": -1.54}, "mean_basin_volumes_Å3": {"Zr": 20.8, "Ga": 25.1}}, "ground_state": {"method": "r²SCAN", "program": "our DFT code", "energy_above_hull_meV_per_atom": 70, "magnetic_order": "none"}, "run_times": {"this_property": ["Our DFT code, r²SCAN single point with Bader charges (6 atoms, 672 k-points): 27 s on 4 vCPUs (AMD EPYC)."]}}